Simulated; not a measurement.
{"formula": "Ca2ZnAl2", "space_group": "C2/m", "property": "plasma frequency and Fermi velocity", "method": {"name": "r²SCAN", "program": "The DFT code and BoltzTraP2 26.3.1", "known_error": "In our tests on 28 metals, its plasma frequencies missed the measured ones by 13% in the median and were mostly too high, most of all in the magnets Fe and FeSn, at 1.7 and 2.6 times the measured."}, "notes": ["BoltzTraP2 interpolated the bands from 1876 irreducible k-points. The sums over the Fermi surface are at 300 K, without spin–orbit coupling. The plasma frequency is Drude's, unscreened. All electrons are taken to have one mean free path λ, which isn't calculated. Correlations that make electrons heavier are left out."], "structure": {"cell": {"a": 10.937, "b": 4.529, "c": 11.02, "beta": 117.88}, "sites": [["Ca", "4i", 0.0128, 0, 0.3341], ["Ca", "4i", 0.1931, 0, 0.1079], ["Zn", "4i", 0.2748, 0, 0.6515], ["Al", "4i", 0.3554, 0, 0.4412], ["Al", "4i", 0.4929, 0, 0.1176]], "relaxed_in": "r²SCAN", "starting_structure": "a calculated one from the Alexandria database"}, "values": {"plasma_frequency_eV": 3.64, "rms_fermi_velocity_1e5_m_per_s": 4.47, "resistivity_times_mean_free_path_1e-16_ohm_m2": 18.0, "lowest_plasma_frequency_eV": 2.93, "highest_plasma_frequency_eV": 4.26, "resistivity_times_mean_free_path_along_best_axis_1e-16_ohm_m2": 13.6, "resistivity_times_mean_free_path_along_worst_axis_1e-16_ohm_m2": 25.5}, "ground_state": {"method": "r²SCAN", "program": "dft", "energy_above_hull_meV_per_atom": 45, "magnetic_order": "none"}, "notes_on_the_results": {"notes": ["The plasma frequency is 4.26 eV along b, 3.60 at 8° from [101] and 2.93 at 8° from [10−1], with a root mean square of 3.64. On their own k-mesh, these sums have 0.61 states per eV and atom at the Fermi level.", "The resistivity times λ is 13.6 × 10⁻¹⁶ Ω m² along b, 18.5 at 18° from the normal to the ab plane and 25.5 at 18° from a, with a harmonic mean of 18.0."]}, "run_times": {"this_property": ["r²SCAN single point with band energies, 7 runs (10 atoms, 240 k-points): from 11 s (bands at 86 k-points) to 34 s (bands at 1,876 k-points) on 16 vCPUs (AMD EPYC), summing to 2.2 min.", "BoltzTraP2, band interpolation and Boltzmann transport, 4 runs (10 atoms, 6 bands): from 2 s (86 irreducible k-points) to 14 s (1,876 irreducible k-points) on 4 vCPUs (Intel Xeon), summing to 23 s.", "Together these used 36 vCPU-minutes."]}}